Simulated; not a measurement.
{"formula": "GaAs", "space_group": "F-43m", "property": "a dopant's or impurity's charge states, levels and formation energy", "of": {"defect": "interstitial Ni"}, "series": ["Guests between the atoms in GaAs (F-43m)", "Ni between the atoms in different crystals"], "results": {"r²SCAN": {"method": {"name": "r²SCAN supercell at one k-point, searched from several starting structures in PBEsol, corrected for its size, and set against HSE06's band edges, with the energies of the states that are stable or nearly so from a larger supercell of 128 atoms at four k-points", "program": "VASP 6.6.1 for the supercells and the alignment of the band edges, and our DFT code for the host's permittivities, gap in HSE06 and competing phases, with our own scripts for the search, the relaxations and the size correction", "known_error": "As it's run here, against 10 measured levels of interstitials (all in Si or Ge), this method was 0.08 eV off on average, or 7% of the gap (18% at worst), where guessing mid-gap is 27% off. Any that it didn't find in the gap (2) count as at its edge. That passed our mark. The tests of the method as it's run here weren't blind: the calculation, and our rules for which values count, were refined after results on those cases had been seen, though nothing was fitted to them. Formation energies were checked only for 8 interstitial 3d metals in Si, and were 0.43 eV (16%) from measured ones on average, and mostly too low.", "formation_energies": "They are VASP's, all raised by 0.03 eV, which is our DFT code's difference from it on single points at a charge of 0, each with its own elements. That is because VASP's PAW files here are lighter."}, "values": {"host_band_gap_in_HSE06_eV": 1.36, "stable_charges": [1, 0], "further_charges_may_be_stable": true, "transition_levels": [{"charges": "+1/0", "above_valence_band_eV": 0.31, "below_conduction_band_eV": 1.04}], "formation_energy_with_fermi_level_at_valence_band_top_eV": {"+3": 2.28, "+2": 1.93, "+1": 1.59, "0": 1.9}, "formation_energy_with_fermi_level_in_mid_gap_eV": 1.9, "growth_for_these_energies": {"favours_the_defect": "most", "chemical_potentials_from_elements_at_0_K_eV": {"Ni": -0.27}, "in_equilibrium_with": ["solid Ni₁₁As₈ from the Materials Project", "solid NiGa (structure by analogy)"]}, "unpaired_electrons": {"+1": 1, "0": 0}, "capture_of_a_carrier": {"check_of_the_relaxation_energy": {"method": "r²SCAN in VASP, on its own structures, corrected for each cell's size", "in_the_first_supercell_at_one_k_point_eV": 0.13, "in_128_atoms_with_four_k_points_eV": 0.12}, "charge_before": 1, "captures": "electron", "zero_phonon_line_eV": 1.04, "relaxation_energy_eV": 0.13, "mean_phonon_energy_meV": 24, "huang_rhys_factor": 5.4, "classical_barrier_to_nonradiative_capture_eV": 1.62, "emission_peak_if_radiative_eV": 0.91, "emission_width_at_300_K_eV": 0.2}}, "bader_charges": {"method": "Bader's partition of r²SCAN's density in our DFT code, on VASP's structures and spins, in units of e. They are usually much smaller than formal charges.", "by_the_cell's_charge": {"+1": {"guest": 0.11, "nearest_neighbours": [{"element": "Ga", "count": 3, "mean_charge": 0.73, "in_the_perfect_crystal": 0.77}, {"element": "As", "count": 3, "mean_charge": -0.73, "in_the_perfect_crystal": -0.77}]}, "0": {"guest": -0.04, "nearest_neighbours": [{"element": "Ga", "count": 3, "mean_charge": 0.72, "in_the_perfect_crystal": 0.77}, {"element": "As", "count": 3, "mean_charge": -0.76, "in_the_perfect_crystal": -0.77}]}}}, "second_code": {"method": "Our DFT code repeated the stable states in r²SCAN as single points on VASP's structures and spins, with its own PAW files and its own energies of the elements. It then searched each for a lower electronic state, with the spin free and the atoms held. The structures, the band edges, any change in a larger supercell and any hydrogen-like estimate are taken from the first calculation, so those aren't checked.", "levels_above_valence_band": {"(+1/0)": {"VASP_eV": 0.31, "dft_eV": 0.34, "difference_as_percent_of_the_gap": 1.6}}, "formation_energy_from_the_elements_in_mid_gap": {"VASP_eV": 1.61, "dft_eV": 1.64, "difference_as_percent": 1.7}, "search_by_charge": {"+1": "It found no state more than 0.05 eV lower.", "0": "It found no state more than 0.05 eV lower."}}, "g0w0": {"method": "Our DFT code ran G₀W₀ from r²SCAN, without spin–orbit coupling, on the host's own cell, with a k-mesh of 4×4×4, and on the defect's closed shells, with the supercell's 54 sites and one k-point. A closed shell's quasiparticle gives the level with the atoms held, and our own code corrects that for the cell's size, taking its charge as a point. VASP's energy of the relaxation that follows is added where an electron leaves, and subtracted where one arrives. A level that takes several electrons at once is the mean of its steps. These levels weren't converged in the cell's size or checked against measurements, and a d or f level can depend strongly on the functional from which G₀W₀ starts.", "host's_gap_eV": 1.41, "levels": {"(+1/0)": {"r²SCAN's_level_as_percent_of_HSE06's_gap": 23, "G₀W₀'s_level_above_its_valence_band_eV": 0.42, "as_percent_of_its_gap": 30, "steps": [{"from_charge": 0, "to_charge": 1, "G₀W₀'s_level_with_the_atoms_held_eV": 0.31, "r²SCAN's_relaxation_energy_eV": 0.14, "change_in_a_larger_supercell_eV": -0.03}]}}}}, "HSE06": {"method": {"name": "HSE06 supercell at one k-point, with the atoms relaxed from where r²SCAN left them after a search in PBEsol, and also from where the other hybrid did, and corrected for its size, with r²SCAN's changes of energy in a larger supercell of 128 atoms at four k-points", "program": "Our DFT code, after the semilocal runs in VASP 6.6.1, with our own scripts for the search, the relaxations and the size correction", "known_error": "As it's run here, against 9 measured levels of interstitials (all in Si or Ge), this method was 0.13 eV off on average, or 12% of the gap (28% at worst), where guessing mid-gap is 26% off. Any that it didn't find in the gap (2) count as at its edge. That missed our pass mark, since it lacked over a fifth of the levels. It gave no value for 1 more. The tests of the method as it's run here weren't blind: the calculation, and our rules for which values count, were refined after results on those cases had been seen, though nothing was fitted to them."}, "values": {"host_band_gap_eV": 1.36, "stable_charges": [1, 0], "further_charges_may_be_stable": true, "transition_levels": [{"charges": "+1/0", "above_valence_band_eV": 0.62, "below_conduction_band_eV": 0.74}], "capture_of_a_carrier": {"check_of_the_relaxation_energy": {"method": "r²SCAN in VASP, on its own structures, corrected for each cell's size", "in_the_first_supercell_at_one_k_point_eV": 0.13, "in_128_atoms_with_four_k_points_eV": 0.12}, "charge_before": 1, "captures": "electron", "zero_phonon_line_eV": 0.74, "relaxation_energy_eV": 0.19, "mean_phonon_energy_meV": 24, "huang_rhys_factor": 7.8, "classical_barrier_to_nonradiative_capture_eV": 0.4, "emission_peak_if_radiative_eV": 0.55, "emission_width_at_300_K_eV": 0.24}}}, "DD-RSH-CAM": {"method": {"name": "DD-RSH-CAM supercell at one k-point, with the atoms relaxed from where r²SCAN left them after a search in PBEsol, and corrected for its size, with r²SCAN's changes of energy in a larger supercell of 128 atoms at four k-points", "program": "Our DFT code, after the semilocal runs in VASP 6.6.1, with our own scripts for the search, the relaxations and the size correction", "known_error": "As it's run here, against 9 measured levels of interstitials (all in Si or Ge), this method was 0.23 eV off on average, or 20% of the gap (54% at worst), and mostly too high, where guessing mid-gap is 26% off. Any that it didn't find in the gap (2) count as at its edge. That missed our pass mark, since it lacked over a fifth of the levels. It gave no value for 1 more. The tests of the method as it's run here weren't blind: the calculation, and our rules for which values count, were refined after results on those cases had been seen, though nothing was fitted to them."}, "values": {"host_band_gap_eV": 1.57, "stable_charges": [2, 1, 0], "further_charges_may_be_stable": true, "transition_levels": [{"charges": "+2/+1", "above_valence_band_eV": 0.33, "below_conduction_band_eV": 1.24}, {"charges": "+1/0", "above_valence_band_eV": null, "below_conduction_band_eV": null}], "capture_of_a_carrier": {"charge_before": 2, "captures": "electron", "zero_phonon_line_eV": 1.24, "relaxation_energy_eV": 0.01, "mean_phonon_energy_meV": null, "huang_rhys_factor": null, "classical_barrier_to_nonradiative_capture_eV": null, "emission_peak_if_radiative_eV": 1.23, "emission_width_at_300_K_eV": 0.05}}}}, "agreement": "The functionals r²SCAN, HSE06 and DD-RSH-CAM agree that this defect can turn positive (a donor level), but not on its charges: in r²SCAN and HSE06 it is stable at a charge of +1 and 0; in DD-RSH-CAM at +2, +1 and 0. A level counts here however deep it is, and needn't dope the crystal. Further charges may be stable in each. The one level that can be compared is (+1/0): r²SCAN and HSE06 put it 23% and 46% of the way up their gaps, and differ by 23% of the gap. Levels that aren't settled in DD-RSH-CAM are left out of this comparison, and may differ more. These results aren't independent: the hybrids start from r²SCAN's structures and spins, or from each other's, and try no other charge, and r²SCAN takes HSE06's band edges. At a charge of +2 the two hybrids ended in different structures. Each tried the other's only where its notes say so, and no value of r²SCAN's comes from either. At a charge of +2 their spins differ, with a net moment of 0 μB in r²SCAN, 0 μB in HSE06 and 2 μB in DD-RSH-CAM.", "formation_energy_from_the_elements_in_mid_gap": {"about": "The guest comes from its element at 0 K, and any atom that it replaces returns to its own, so no compound limits their chemical potentials. The Fermi level is in the middle of HSE06's gap, and each method has its own lowest charge there. The elements have r²SCAN's structures and magnetic orders in each method, but for weak moments and moves worth under 0.05 eV, and any change that r²SCAN found in a larger supercell is added in each. Unless it's noted otherwise, the r²SCAN and rev-vdW-DF2 values are VASP's, shifted by our DFT code's difference from it on single points in r²SCAN. The HSE06 value comes from the same code and supercells as its levels, with no dispersion forces. The rev-vdW-DF2 value comes from single points in VASP on r²SCAN's structures and spins, at each charge within 0.5 eV of the lowest in r²SCAN. HSE06's and rev-vdW-DF2's formation energies haven't been checked against measurements. HSE06's value rests on elemental Ni, and a hybrid is poorly suited to a magnetic metal.", "r²SCAN": {"program": "VASP, shifted towards our DFT code", "charge": 0, "energy_eV": 1.64}, "HSE06": {"program": "our DFT code", "charge": 0, "energy_eV": 1.39, "by_charge_with_fermi_level_at_valence_band_top_eV": {"+1": 0.77, "0": 1.39}}, "rev-vdW-DF2": {"program": "VASP, shifted towards our DFT code", "charge": 0, "energy_eV": 1.54}, "agreement": {"on_the_sign": "they agree", "spread_eV": 0.25, "spread_as_percent_of_the_mean_size": 16}}, "explaining_quantities": {"about": "These are for the first supercell, and the charges that came out stable, except those whose energy is only an estimate. Each functional relaxes from the last one's structure, and stops once it's predicted to gain under 8 meV more (16 in r²SCAN, after its first step), so distances may be a few hundredths of an Å off its own minimum, or still the last one's. One k-point can split bonds that should be equal, by as much as 6% for a soft centre in a narrow gap, and so a splitting of that size doesn't show a real distortion. A guest's move off its site may be false too. Orbitals are Kohn–Sham ones at the supercell's one k-point, which misses the band edges, and count from that functional's own valence-band top with no correction for the cell's charge, so they aren't transition levels. The nearest atoms needn't all be bonded.", "host_band_edges_on_r²SCAN's_structure_with_the_mean_potentials_aligned": {"r²SCAN": {"valence_band_top_eV": 0.0, "conduction_band_bottom_eV": 0.93}, "HSE06": {"valence_band_top_eV": -0.17, "conduction_band_bottom_eV": 1.19}}, "host_static_permittivity_in_r²SCAN_principal_values": [13.6, 13.6, 13.6], "r²SCAN": {"moments_and_shares": "within VASP's atomic spheres", "by_charge": {"+1": {"nearest_atoms_Å": {"As": [2.35, 2.36, 2.4], "Ga": [2.47, 2.48, 2.49]}, "largest_move_of_a_host_atom_Å": 0.11, "the_cell's_moment_μB": 1, "moment_on_the_guest_μB": 0.51, "highest_filled_orbital": {"eV": -0.11, "percent_on_the_guest": 5}, "lowest_empty_orbital": {"eV": 0.34, "percent_on_the_guest": 55}}, "0": {"no_atom_moved_in_this_functional": true, "nearest_atoms_Å": {"As": [2.38, 2.39, 2.39], "Ga": [2.42, 2.42, 2.43]}, "largest_move_of_a_host_atom_Å": 0.06, "the_cell's_moment_μB": 0, "highest_filled_orbital": {"eV": 0.2, "percent_on_the_guest": 51}, "lowest_empty_orbital": {"eV": 1.86, "percent_on_the_guest": 4}}}}, "HSE06": {"moments_and_shares": "Hirshfeld's and Voronoi's, in our DFT code", "by_charge": {"+1": {"nearest_atoms_Å": {"As": [2.36, 2.38, 2.42], "Ga": [2.5, 2.5, 2.53]}, "largest_move_of_a_host_atom_Å": 0.13, "the_cell's_moment_μB": 1, "moment_on_the_guest_μB": 0.78, "highest_filled_orbital": {"eV": -0.2, "percent_on_the_guest": 1}, "lowest_empty_orbital": {"eV": 1.59, "percent_on_the_guest": 51}}, "0": {"no_atom_moved_in_this_functional": true, "nearest_atoms_Å": {"As": [2.38, 2.39, 2.39], "Ga": [2.42, 2.42, 2.43]}, "largest_move_of_a_host_atom_Å": 0.06, "the_cell's_moment_μB": 0, "highest_filled_orbital": {"eV": 0.05, "percent_on_the_guest": 24}, "lowest_empty_orbital": {"eV": 2.3, "percent_on_the_guest": 5}}}}, "DD-RSH-CAM": {"moments_and_shares": "Hirshfeld's and Voronoi's, in our DFT code", "by_charge": {"+2": {"nearest_atoms_Å": {"As": [2.48, 2.49, 2.5, 2.52], "Ga": [2.91, 2.92, 2.94, 2.95, 2.95, 2.95]}, "largest_move_of_a_host_atom_Å": 0.12, "the_cell's_moment_μB": 2, "moment_on_the_guest_μB": 1.76, "highest_filled_orbital": {"eV": -0.23, "percent_on_the_guest": 0}, "lowest_empty_orbital": {"eV": 1.78, "percent_on_the_guest": 17}}, "+1": {"nearest_atoms_Å": {"As": [2.4, 2.4, 2.46], "Ga": [2.53, 2.54, 2.57]}, "largest_move_of_a_host_atom_Å": 0.16, "the_cell's_moment_μB": 1, "moment_on_the_guest_μB": 0.97, "highest_filled_orbital": {"eV": -0.2, "percent_on_the_guest": 1}, "lowest_empty_orbital": {"eV": 2.23, "percent_on_the_guest": 8}}}}}, "structure": {"host": {"relaxed_in": "r²SCAN", "relaxed_by": "our DFT code", "cell": {"a": 5.668}, "sites": [["Ga", "4a", 0, 0, 0], ["As", "4c", 0.25, 0.25, 0.25]], "starting_structure": "a measured one from the Crystallography Open Database"}, "defect_in_r²SCAN": {"supercell_vectors_Å": [[-8.502, 0.0, 8.502], [0.0, 8.502, 8.502], [-8.502, 8.502, 0.0]], "the_16_nearest_atoms_from_the_guest_by_charge_Å": {"+1": [["As", 0.82, -0.85, 2.04], ["As", -2.05, -0.85, -0.82], ["As", 0.86, 2.07, -0.86], ["Ga", 2.34, 0.6, 0.52], ["Ga", -0.53, 0.6, -2.35], ["Ga", -0.58, -2.36, 0.56], ["As", -1.98, 2.0, 1.97], ["Ga", -0.59, 0.6, 3.43], ["Ga", -3.44, 0.61, 0.58], ["Ga", -0.58, 3.45, 0.57], ["As", 0.86, -3.7, -0.86], ["As", 0.86, -0.86, -3.71], ["As", 3.7, -0.86, -0.87], ["Ga", 2.26, -2.26, -2.27], ["As", 3.68, 2.0, 2.0], ["As", -2.0, 2.0, -3.69]], "0": [["As", 0.78, 2.11, -0.78], ["As", -2.12, -0.77, -0.78], ["As", 0.78, -0.78, 2.12], ["Ga", 2.24, 0.64, 0.65], ["Ga", -0.65, -2.24, 0.65], ["Ga", -0.65, 0.65, -2.24], ["As", -2.04, 2.04, 2.06], ["Ga", -0.65, 3.48, 0.65], ["Ga", -3.49, 0.65, 0.65], ["Ga", -0.64, 0.64, 3.5], ["Ga", 2.17, -2.17, -2.17], ["As", 0.77, -3.63, -0.77], ["As", 0.77, -0.78, -3.63], ["As", 3.63, -0.78, -0.77], ["As", 3.61, 2.07, 2.07], ["As", -2.07, -3.61, 2.07]]}}}, "notes": {"on all the methods": ["Charges from +4 to 0 were calculated, in a supercell of 54 atoms whose images lie 12.0 Å apart. There, at one mean-value k-point, away from Γ, VASP relaxed 53 defect structures with PBEsol, and then, with r²SCAN, the best at each charge that the defect held. A relaxation stops, often at its first step in the second functional, once it is predicted to gain under 4 meV more in the first or 8 meV in the second (16 after its first step), and that gain is counted. One that runs out of steps may have up to 50 meV left. The size correction (after Kumagai and Oba) uses a static permittivity of 13.6. Of the structures in PBEsol, 24 began from random places, at charges of +1 and 0. Where PBEsol left other forms near the best there, the lowest few were relaxed in r²SCAN too. That stage found no clearly lower state that is counted. Since the first supercell's size can decide between close structures, one more of them, at a charge of 0, was relaxed in r²SCAN in a larger one too. No clearly lower state came of that.", "Only its likeliest places and some random ones were calculated, so a lower one may have been missed.", "A guest that takes a host atom's site, and leaves that atom between the others, can count as this defect too, but the search often misses such forms. The values aren't compared with those of the two as separate defects, which may cost less.", "Only the nearest neighbours are listed, so longer bonds may be left out.", "Every value leaves out spin–orbit coupling, which in r²SCAN narrows the host's gap by 0.11 eV (11%).", "The host was relaxed with its symmetry kept. On a coarser k-mesh that both codes took, VASP's gap with the supercell's PAW files differs from our DFT code's in HSE06 by −0.016 eV (−1.2%), and in DD-RSH-CAM by −0.075 eV (−4.7%). The conduction-band bottom is set by our DFT code's gap, so depths below it from VASP's cells would change by as much against VASP's own.", "DD-RSH-CAM's share of exact exchange comes from the electronic permittivity in r²SCAN, and wasn't made self-consistent. Fitted to the screening in the random-phase approximation on r²SCAN's bands, its inverse range is 1.20 Å⁻¹.", "The search can still miss a lower structure. In 91 settled defects of a random sample, twelve further random starting structures at each charge that they held lowered the least energy at some Fermi level by over 0.1 eV in 11, in r²SCAN's first supercell. The median of those falls was 0.4 eV (17% of the gap), and the largest 1.9 eV. Counting unstable charges too, 27 of 424 states fell by over 0.1 eV. This record's values include no such further random structures.", "To scale any error here, 0.1 eV is 7.4% of this crystal's gap in HSE06. The tests and other runs of ours that the methods' notes cite mostly used earlier builds of the programs."], "on r²SCAN": ["Aligned by the mean electrostatic potential, HSE06's valence-band top lies 0.17 eV below r²SCAN's, and its conduction-band bottom 0.25 eV above r²SCAN's, whose gap is 0.93 eV with the supercell's settings. Unless it is said below, a deep level stays put while those edges move, so its depth changes by that edge's shift.", "With r²SCAN, VASP also relaxed the states that are stable or nearly so in a larger supercell, of 128 atoms whose images lie 16.0 Å apart, and corrected them likewise. That changed their energies by +0.11 eV at +1 and +0.08 eV at 0. In that cell they and the perfect crystal were last relaxed with four k-points in place of one, which by itself changed their energies by up to 0.06 eV. The results include those changes, while the structures and the relaxation that follows a capture are the first cell's. Any other charge takes the change of the nearest one that was repeated. Counting from the valence-band top, the first cell alone gave (+1/0) at 0.34 eV.", "Where one more hole or electron leaves the structure and the other spins much as they were, the number of such carriers that are taken to move with their band edge grows by at most one, and beyond the stable charges it doesn't fall. ", "At a charge of +1, with one unpaired electron and 61% of the atoms' spin on one Ni, it has 3 As at 2.35 to 2.40 Å and 3 Ga at 2.48 Å. At a charge of 0, it has 3 As at 2.39 Å and 3 Ga at 2.42 Å.", "From its element at 0 K, whatever else that would form, it costs 0.26 eV less.", "At a charge of +1 the defect can capture an electron from the conduction-band bottom, which frees 1.04 eV. The atoms then move, by 1.9 amu^½ Å in mass-weighted distance, and give 0.13 eV to phonons, so the emission peaks at 0.91 eV. Of that relaxation, 0.02 eV is the correction for the cell's size, mostly for the ions' polarisation beyond it. The motion and its forces are only those within the cell. By the forces that set off that motion, the phonons' mean energy is 24 meV, and so the Huang–Rhys factor is 5.4. That makes the band 0.13 eV wide at half its height in the cold, and 0.20 eV at 300 K. The two states' parabolas cross 1.6 eV up, which is the classical barrier to capture without light. Any error in HSE06's gap passes into these energies. Stiff modes rule the phonons' mean energy, so the Huang–Rhys factor is a lower bound. This isn't the light of a transition within Ni's own d or f shells, which wasn't calculated. In our tests of an earlier version of this method in GaN, emission peaks were 0.15 to 0.9 eV too low, or 4 to 26% of its gap.", "Where Ni has a partly filled d or f shell, its levels are less sure, since r²SCAN misplaces such a shell. No run was made at a negative charge, since the search stops where PBEsol shows no level of the defect's own for more electrons, so such a state isn't ruled out.", "At a charge of +3 and +2, where it isn't stable, the last carriers may be the band's own, which only so small a cell holds near the defect.", "The chemical potentials rest on energies at 0 K in r²SCAN, by our DFT code, of the elements, the host and any competing phases, each relaxed within its symmetry and searched for lower magnetic states in small cells. Those phases were picked from lists of known and predicted crystals by earlier calculations and learned potentials' estimates, so one may have been missed. Unmeasured cells that seem to be only the host with a little of the guest weren't counted."], "on HSE06": ["Our DFT code then relaxed the perfect cell and five of the defect's structures in HSE06, on the same lattice. The perfect cell's atoms hardly moved. The valence-band top is the perfect cell's highest level, moved by HSE06's step from its k-point to the true top, and the gap of 1.4 eV is HSE06's by our DFT code.", "At each structure's end our DFT code searched for a lower electronic state, with the net spin free. The atoms were held in that search, so it can miss a state that is lower only once they have moved. At a charge of +2 it found a state 0.29 eV lower, with a net moment of 0.0 μB, which isn't counted, since a carrier is in a band or a wide orbital there, which gains too much by exchange with itself in so small a cell.", "At a charge of +2 the defect was also relaxed from the structure and spin that it has in DD-RSH-CAM, which gave no clearly lower state that it holds tightly.", "With r²SCAN, VASP also relaxed the states that are stable or nearly so in a larger supercell, of 128 atoms whose images lie 16.0 Å apart, and corrected them likewise. That changed their energies by +0.11 eV at +1 and +0.08 eV at 0. In that cell they and the perfect crystal were last relaxed with four k-points in place of one, which by itself changed their energies by up to 0.06 eV. HSE06 wasn't run in that cell, and its energies at those charges are given the same changes. Any other charge takes the change of the nearest one that was repeated.", "As the Fermi level rises through the gap, the defect's charge goes from +1 to 0. (+1/0) lies 0.62 eV above the valence-band top and 0.74 eV below the conduction-band bottom. No negative state was found to be stable in the gap.", "Counting from the valence-band top, the study from r²SCAN's energies, in the same gap, has (+1/0) at 0.31 eV.", "At a charge of +1, with one unpaired electron and 77% of the atoms' spin on one Ni, it has 3 As at 2.36 to 2.42 Å and 3 Ga at 2.50 to 2.53 Å. At a charge of 0, it has 3 As at 2.39 Å and 3 Ga at 2.42 Å.", "In HSE06 some of the charge is in a band at a charge of +3, so that state is left out.", "The defect's own relaxation in HSE06 gained 0.04 eV at +2, 0.04 eV at +1 and 0.00 eV at 0.", "At a charge of +1 the defect can capture an electron from the conduction-band bottom, which frees 0.74 eV. The atoms then move, by 2.0 amu^½ Å in mass-weighted distance, and give 0.19 eV to phonons, so the emission peaks at 0.55 eV. Of that relaxation, 0.03 eV is the correction for the cell's size, mostly for the ions' polarisation beyond it. The motion and its forces are only those within the cell. By the forces that set off that motion, the phonons' mean energy is 24 meV, and so the Huang–Rhys factor is 7.8. That makes the band 0.16 eV wide at half its height in the cold, and 0.24 eV at 300 K. The two states' parabolas cross 0.40 eV up, which is the classical barrier to capture without light. Any error in HSE06's gap passes into these energies. Stiff modes rule the phonons' mean energy, so the Huang–Rhys factor is a lower bound. This isn't the light of a transition within Ni's own d or f shells, which wasn't calculated. This hybrid's light, as it's calculated here, wasn't checked against measurement.", "Where Ni has a partly filled d or f shell, its levels are less sure, since its starting structures and spins come from semilocal functionals, and a hybrid too can misplace such a shell. No run was made at a negative charge, since the search stops where PBEsol shows no level of the defect's own for more electrons, so such a state isn't ruled out."], "on DD-RSH-CAM": ["Our DFT code then relaxed the perfect cell and four of the defect's structures in DD-RSH-CAM, on the same lattice. The perfect cell's atoms hardly moved. The valence-band top is the perfect cell's highest level, moved by DD-RSH-CAM's step from its k-point to the true top, and the gap of 1.6 eV is DD-RSH-CAM's by our DFT code. DD-RSH-CAM's share of exact exchange falls from 100% at short range to 9% at long range, which is the inverse of the crystal's electronic permittivity, and is half way between at 0.4 Å.", "At each structure's end our DFT code searched for a lower electronic state, with the net spin free. The atoms were held in that search, so it can miss a state that is lower only once they have moved. At a charge of +2 the state that counts is that search's, with two unpaired electrons, and lies 2.03 eV below the state with no net spin from which the search began, which is part of its gain on relaxing.", "With r²SCAN, VASP also relaxed the states that are stable or nearly so in a larger supercell, of 128 atoms whose images lie 16.0 Å apart, and corrected them likewise. That changed their energies by +0.11 eV at +1 and +0.08 eV at 0. In that cell they and the perfect crystal were last relaxed with four k-points in place of one, which by itself changed their energies by up to 0.06 eV. DD-RSH-CAM wasn't run in that cell, and its energies at those charges are given the same changes. Any other charge takes the change of the nearest one that was repeated.", "As the Fermi level rises through the gap, the defect's charge goes from +2 to +1, then 0. (+2/+1) lies 0.33 eV above the valence-band top and 1.24 eV below the conduction-band bottom. (+1/0) isn't settled: at a charge of 0, a further electron may well be held like the one before it, but this method can't show by how much. It isn't known whether the defect can turn negative.", "Counting from the valence-band top, the study from r²SCAN's energies, in HSE06's gap of 1.4 eV, has (+1/0) at 0.31 eV. That puts (+1/0) 1.04 eV below HSE06's conduction-band bottom.", "At a charge of +2, with two unpaired electrons and 88% of the atoms' spin on one Ni, it has 4 As at 2.48 to 2.52 Å and 6 Ga at 2.91 to 2.95 Å. At a charge of +1, with one unpaired electron and 93% of the atoms' spin on one Ni, it has 3 As at 2.40 to 2.46 Å and 3 Ga at 2.53 to 2.57 Å.", "In DD-RSH-CAM some of the charge is in a band at a charge of +3, so that state is left out.", "The defect's own relaxation in DD-RSH-CAM gained 2.23 eV at +2, 0.13 eV at +1 and 0.00 eV at 0.", "At a charge of +2 the defect can capture an electron from the conduction-band bottom, which frees 1.24 eV. The atoms then move, by 7.4 amu^½ Å in mass-weighted distance, and give 0.01 eV to phonons, so the emission peaks at 1.23 eV. They relax too little within the cell for the phonons' energy to be told from noise, but by a classical estimate the band is 0.05 eV wide at half its height at 300 K. The two states' parabolas cross 37.8 eV up, which is the classical barrier to capture without light. Any error in DD-RSH-CAM's gap passes into these energies. This isn't the light of a transition within Ni's own d or f shells, which wasn't calculated. With so little relaxation the barrier can't be told from noise either. This hybrid's light, as it's calculated here, wasn't checked against measurement. This capture's relaxation rests on one k-point in the first supercell, and has no usable check on more. ", "Where Ni has a partly filled d or f shell, its levels are less sure, since its starting structures and spins come from semilocal functionals, and a hybrid too can misplace such a shell.", "These further numbers aren't settled. By DD-RSH-CAM's own states, at +3, +2, +1 and 0, (+1/0) lies 0.37 eV inside the conduction band."]}, "run_times": ["HSE06 single point, with a search for lower states, in our DFT code, 2 runs (54 to 55 atoms): 9 to 16 s each on one H200.", "HSE06 relaxation, with a search for lower states, in our DFT code (54 atoms): 11 s on one H100.", "HSE06 band edges of the host in our DFT code (2 atoms): 6 s on 16 vCPUs (AMD EPYC).", "HSE06 relaxation, with a search for lower states, in our DFT code, 5 runs (55 atoms): 15 to 43 s each on one H200.", "DD-RSH-CAM single point, with a search for lower states, in our DFT code (54 atoms): 31 s on one H100.", "DD-RSH-CAM relaxation, with a search for lower states, in our DFT code, 5 runs (54 to 55 atoms): 18 to 163 s each on one H200.", "DD-RSH-CAM band edges of the host in our DFT code (2 atoms): 7 s on 16 vCPUs (AMD EPYC).", "DD-RSH-CAM single point, with a search for lower states, in our DFT code (55 atoms): 78 s on one H200.", "HSE06 single point of a reference in our DFT code (1 atoms): 94 s on 8 vCPUs (AMD EPYC).", "r²SCAN single point, with a search for lower states, in our DFT code, 3 runs (54 to 55 atoms): 48 to 75 s each on 8 vCPUs (AMD EPYC).", "r²SCAN single point of a reference in our DFT code (1 atoms): 4 s on 8 vCPUs (AMD EPYC).", "G₀W₀ of the host in our DFT code (2 atoms): 21 s on 16 vCPUs (Intel Xeon).", "G₀W₀ of a doped supercell in our DFT code (55 atoms): 109 s on 16 vCPUs (Intel Xeon)."]}